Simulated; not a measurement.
{"formula": "Ag", "space_group": "Fm-3m", "property": "surface energy and work function", "of": {"face": "(1 1 0)", "termination": "Ag, with Ag at 1.45 Å beneath it as cut"}, "method": {"name": "r²SCAN on a slab", "program": "dft", "known_error": "In our r²SCAN tests, work functions were 0.2 eV too low on average and up to 0.7 (37 faces of 16 crystals), and five elements' mean surface energies within 21% of measurement; compounds' are untested."}, "notes": ["The surface stress is rough: in our test on one face of a metal, it went from 0.8 to 1.9 N/m with the mesh and the thickness.", "The cut breaks 50.4 Ag–Ag (2.90 Å) bonds per nm², for the two new faces together.", "The slab is bare and stoichiometric. A learned potential (PET-OMat) chose its cut and starting positions, from which r²SCAN relaxed it. A reconstruction may have been missed, and no other thickness was tried."], "values": {"surface_energy_J_per_m2": 1.06, "work_function_eV": 4.04, "tensile_surface_stress_averaged_over_directions_N_per_m": 0.7, "outer_atoms_move_out_from_slab_middle_A": {"Ag": -0.1}}, "measured": ["The measured work function is 4.27 eV, by ultraviolet photoelectron spectroscopy, on a polycrystalline foil (Wei et al., arXiv:1105.2853, 2011).", "The measured work function is 4.38 eV, on the (100) face, from the secondary-electron cut-off, on a single crystal (Krajňák et al., arXiv:2312.08233, 2023).", "The measured work function is 4.1 ± 0.15 eV, on the (110) face (quoted by Patra et al., arXiv:1702.08515, 2017).", "The measured work function is 4.48 eV, on the (111) face, from the secondary-electron cut-off, on a single crystal (Krajňák et al., arXiv:2312.08233, 2023).", "A measured value depends on the face, and on how clean and flat the surface was.", "Measured on Ag (Fm-3m): mean surface energy 1.12 J/m² (solid at melting point).", "Measured on Ag (Fm-3m): mean surface energy 1.13 J/m².", "Measured on Ag (Fm-3m): mean surface energy 1.14 J/m² (crystal-vapor).", "Measured: work function 4.52 eV (single crystal, (110) face, photoelectric).", "Measured: work function 4.5 eV (single crystal, (110) face)."], "structure": {"cell": {"a": 4.105}, "sites": [["Ag", "4a", 0, 0, 0]], "relaxed_in": "r²SCAN", "starting_structure": "a measured one from the Crystallography Open Database", "slab": {"atoms": 11, "thickness_A": 16.0, "surface_cell": {"a": 2.9, "b": 4.11, "gamma": 90.0}}}, "ground_state": {"method": "r²SCAN", "program": "dft", "energy_above_hull_meV_per_atom": 0, "magnetic_order": "none"}, "notes_on_the_results": {"notes": ["Another cut of this face gives 1.07 J/m²."]}, "run_times": {"this_property": ["The learned potential PET-OMat, screening and relaxations of candidate slabs, 3 runs (at most 112 atoms): from 15 s (1 face) to 35 s (7 faces) on 16 vCPUs (AMD EPYC), summing to 77 s.", "r²SCAN relaxation in a fixed cell, 2 runs (169 k-points, cell with vacuum): 13 s (7 atoms, 2 steps) and 52 s (8 atoms, 3 steps) on 4 vCPUs (Intel Xeon).", "r²SCAN relaxation in a fixed cell, 2 runs (cell with vacuum, 3 steps): 34 s (11 atoms, 117 k-points) and 2.4 min (22 atoms, 65 k-points) on 16 vCPUs (Intel Xeon).", "r²SCAN single point, 6 runs: from 8 s (7 atoms, 361 k-points, cell with vacuum) to 71 s (11 atoms, 266 k-points, cell with vacuum) on 4 vCPUs (Intel Xeon), summing to 2.9 min.", "r²SCAN single point, 2 runs: 15 s (2 atoms, 5,985 k-points) and 55 s (22 atoms, 133 k-points, cell with vacuum) on 16 vCPUs.", "Together these used 1.7 vCPU-hours.", "These runs were for 4 cuts of its faces together."]}}